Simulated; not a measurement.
{"formula": "HgGaBr", "space_group": "P3m1", "property": "orbital make-up of the electronic states", "method": {"name": "r²SCAN+rVV10, with Löwdin's projections of the states", "program": "our DFT code", "known_error": "In our tests on 61 crystals, our DFT code and VASP agreed within 0.05 eV on a centre and 1 point on a share nine times in ten, but another choice of orbitals often changes a share by 10 to 60% of itself, and typically moves a centre by 0.1 eV, or by 0.3 for an early metal's d and 0.7 for a metal's p."}, "notes": ["Our DFT code projects the states on free atoms' orbitals, made orthogonal by Löwdin's method, and our own script averages over energy, so counts and shares are approximate.", "A shell's centre is the mean energy of the middle 80% of its filled states, over all its element's atoms, and its marks are the means around their 10% and 90% points. Its count includes its share of the bonds, so a formally empty shell has one too.", "Energies are from the Fermi level, and states are counted down to −17 eV. A shell may have gaps between its marks, so its centre is a mean and needn't be a level. Weight in a distant band can pull a mark far out, and the centre too.", "Densities of states are of both spins, and are converged to about 5%, except beside narrow peaks and in dips. Those at the Fermi level are averaged over about 0.1 eV, so beside a steep edge they take in its tail.", "The rest of the states lies in shells that aren't named, such as most elements' outer s, or in no orbital, as between the atoms. Most metals' empty p shells aren't projected on, so their neighbours' counts and shares take in part of that weight.", "These states are calculated without spin–orbit coupling, which would split Br 4p and Hg 5d."], "caution": "The crystal's structure or ground state is in some doubt; see the notes after the results.", "values": {"filled_shells": {"Hg 5d": {"electrons_per_atom": 9.9, "centre_eV": -7.34, "lower_mark_eV": -7.8, "upper_mark_eV": -7.0}, "Ga 4s": {"electrons_per_atom": 1.9, "centre_eV": -5.28, "lower_mark_eV": -8.1, "upper_mark_eV": -1.4}, "Ga 4p": {"electrons_per_atom": 1.4, "centre_eV": null, "lower_mark_eV": null, "upper_mark_eV": -1.9}, "Br 4p": {"electrons_per_atom": 5.3, "centre_eV": -4.26, "lower_mark_eV": -6.4, "upper_mark_eV": -2.6}}, "states_at_the_fermi_level_per_eV_per_atom": 0.011, "mean_states_per_eV_per_atom_in_ranges_from_the_fermi_level": {"−1.5 to 0 eV": 0.13, "−0.3 to 0 eV": 0.015, "0 to 0.3 eV": 0.02, "0 to 1.5 eV": 0.33}, "shares_at_the_fermi_level_percent": {"Ga 4p": 47, "Ga 4s": 18, "Br 4p": 14, "Hg 5d": 1, "the rest": 21}, "states_at_the_fermi_level_per_eV_per_atom_of_its_element": {"Hg 5d": 0.0, "Ga 4s": 0.006, "Ga 4p": 0.015, "Br 4p": 0.005}}, "structure": {"cell": {"a": 4.327, "c": 5.238}, "sites": [["Hg", "1a", 0, 0, 0], ["Ga", "1b", "1/3", "2/3", 0.2795], ["Br", "1c", "2/3", "1/3", 0.5667]], "relaxed_in": "r²SCAN+rVV10", "starting_structure": "a calculated one from the Alexandria database"}, "ground_state": {"method": "r²SCAN+rVV10", "program": "our DFT code", "energy_above_hull_meV_per_atom": 139, "magnetic_order": "none"}, "notes_on_the_results": {"notes": ["Part of Ga 4p lies far down, among the s bands, which pull its lower mark down to −12.0 eV, and can pull its centre too, which comes out at −4.78 eV, so neither is given as a value.", "Within 1.5 eV of the Fermi level the density of states, per eV and atom and averaged over about 0.1 eV, is highest (0.69) at +1.20 eV. Within 1.5 eV of the Fermi level it is lowest (0.007) at −0.05 eV.", "The remaining notes are on the crystal's structure and ground state.", "The ground state's bands, in r²SCAN+rVV10, touch or overlap only slightly, and that functional can close a real gap."]}, "run_times": {"this_property": ["Our DFT code, r²SCAN+rVV10 single point with density of states (3 atoms, 700 k-points, 4,212-point k-mesh for the density of states): 43 s on 4 vCPUs (Intel Xeon)."]}}